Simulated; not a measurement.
{"formula": "K2PmSmSe4", "space_group": "P2/m", "property": "relaxed structure and formation energy", "method": {"name": "r²SCAN+rVV10", "program": "our DFT code"}, "notes": ["A learned potential took the relaxation's first steps, and DFT finished it. No distortion of lower symmetry was looked for, except any that an order of spins or orbitals brings, so the crystal may be unstable against one.", "The hull is built from a list of measured and predicted phases of these elements, in the same method. Most of those were relaxed by a learned potential and then loosely by DFT, which in a few left the potential's cell as it was.", "The density takes Pm's mass number as 145.", "A label such as K1 counts that element's sites, in the structure's order.", "The formation energy is relative to bcc K, double hcp Pm, rhombohedral Sm and trigonal Se.", "Our list of phases has no other structure of this formula, so none was compared.", "Pm and Sm are calculated as trivalent, with their 4f electrons held in the core, so those moments and levels are left out. Their PAW files are pslibrary's, regenerated with an added f projector that was set by agreement with VASP.", "Holding 4f in the core leaves false steps in formation energy from one lanthanide to the next. The energy above the hull mostly cancels these steps. A frozen 4f shell overstates the lanthanides' contraction. In our r²SCAN tests against measured cells, insulators' volumes were typically 2% too large with Pr or Nd and 1 to 2% too small with Dy to Tm, against 0.5% too large with Y, La or Lu. Sm's empty 4f level may really lie below the conduction band, and narrow the gap.", "Promethium has no stable isotope, so this crystal is radioactive.", "The gap in r²SCAN+rVV10 is usually too narrow, unless a real 4f level lies inside it."], "structure": {"cell": {"a": 7.392, "b": 4.267, "c": 7.958, "beta": 108.05}, "sites": [["K", "1a", 0, 0, 0], ["K", "1e", 0.5, 0.5, 0], ["Pm", "1f", 0, 0.5, 0.5], ["Sm", "1g", 0.5, 0, 0.5], ["Se", "2m", 0.2391, 0, 0.7128], ["Se", "2n", 0.2639, 0.5, 0.2879]], "relaxed_in": "r²SCAN+rVV10", "before_relaxation": {"source": "a calculated one from the Alexandria database", "space_group": "P2/m", "cell": {"a": 7.464, "b": 4.31, "c": 8.09, "beta": 107.89}, "sites": [["K", "1a", 0, 0, 0], ["K", "1e", 0.5, 0.5, 0], ["Pm", "1f", 0, 0.5, 0.5], ["Sm", "1g", 0.5, 0, 0.5], ["Se", "2m", 0.2375, 0, 0.7096], ["Se", "2n", 0.2648, 0.5, 0.2909]]}}, "values": {"formation_energy_eV_per_atom": -2.046, "energy_above_hull_meV_per_atom": 0, "band_gap_eV": 2.16, "gap_is_direct": true, "least_direct_gap_eV": 2.16, "density_g_per_cm3": 4.8, "volume_Å3_per_atom": 29.83, "magnetic_order_without_4f_moments": "none", "dimensions_of_bonding": 3, "is_polar": false, "nearest_neighbours_Å": {"Sm–Se": 2.93, "Pm–Se": 2.95, "K–Se": 3.28}, "neighbours": {"K1": "6 Se at 3.29 Å [KSe₆ octahedron, angles 81 to 99°]", "K2": "6 Se at 3.28 Å [KSe₆ octahedron, angles 81 to 99°]", "Pm": "6 Se at 2.95 Å [PmSe₆ octahedron, angles 87 to 93°]", "Sm": "6 Se (2 at 2.93 and 4 at 2.94 Å) [SmSe₆ octahedron, angles 87 to 93°]", "Se1": "1 Sm at 2.93 Å, 2 Pm at 2.95 Å and 3 K (2 at 3.28 and 1 at 3.29 Å)", "Se2": "2 Sm at 2.94 Å, 1 Pm at 2.95 Å and 3 K (1 at 3.28 and 2 at 3.29 Å)"}, "lowest_mixture_of_other_formulas": [{"formula": "KPmSe2", "space_group": "R-3m", "share_of_atoms": 0.5, "formation_energy_eV_per_atom": -2.043, "structure_is_by_analogy": true}, {"formula": "KSmSe2", "space_group": "R-3m", "share_of_atoms": 0.5, "formation_energy_eV_per_atom": -2.05, "structure_is_from": "the Materials Project"}], "energy_above_that_mixture_meV_per_atom": 0}, "notes_on_the_results": {"notes": ["Through its 6 Se, Pm shares edges with 2 Pm and 4 Sm. Through its 6 Se, Sm shares edges with 4 Pm and 2 Sm. That count leaves out K.", "No moments survive from a start with parallel spins.", "The band gap is direct, at Γ. The conduction bands are as low at the zone-boundary point k = (0.5, 0.5, −0.5), to within 0.01 eV. Here k is in the reciprocal axes of the conventional cell."], "on_the_method": {"known_error": "On compounds with a large volume per atom in our tests, it missed measured formation enthalpies by 0.06 eV per atom and volumes by 1.7% on average. Its competing phases and elements may have used any of our builds. Put on one zero, their energies agreed within 0.13 meV per atom in nine of ten, but about one magnetic run in fifty ended in another state."}}, "run_times": {"relaxation_and_ground_state": ["The learned potential PET-OMat, first guess at the structure, which DFT may not use (8 atoms): 9 s on 4 vCPUs (AMD EPYC).", "Our DFT code, r²SCAN+rVV10 single point, 2 runs (8 atoms): 21 s (168 k-points) and 25 s (36 k-points, spin-polarised) on 4 vCPUs (Intel Xeon).", "Our DFT code, r²SCAN+rVV10 relaxation (8 atoms, 36 k-points, 5 steps): 17 s on 4 vCPUs (Intel Xeon).", "Our DFT code, r²SCAN+rVV10 single point with band energies (8 atoms, 36 k-points, bands at 108 k-points): 7 s on 16 vCPUs (Intel Xeon).", "Our DFT code, r²SCAN+rVV10 single point with band energies (8 atoms, 36 k-points, bands at 20 k-points): 18 s on 4 vCPUs (Intel Xeon).", "Together these used 7.9 vCPU-minutes."]}}